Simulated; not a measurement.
{"fragment": "SiHF2", "formula": "SiHF2", "face": "Ir(211)", "about": "Part of a network of reactions for the thermal atomic layer deposition of Ir on itself. The slab was cut from the crystal at rev-vdW-DF2's lattice (a = 3.859 Å), and is 8.5 Å thick, with its lowest 50% of atoms held. It has (111) terraces three atoms wide, between (100) steps. In rev-vdW-DF2's tests of this slab with Cl, CO and an adatom, a finer k-mesh than the energies' moved an energy of adsorption by up to 0.008 eV (0.4%), a wider cell (where the site was the same) by 0.009 eV (0.5%), and more held layers by 0.02 eV (1.2%), where the percentages are of those energies' mean size.", "method": "Plane-wave PAW DFT. rev-vdW-DF2 made the structures and vibrations, from starts that learned potentials proposed, and r²SCAN+rVV10, optB88-vdW and RPBE are single points on those structures. optB88-vdW is close kin to rev-vdW-DF2, so their agreement shows little, and RPBE has no dispersion, so it binds large fragments too weakly. A star marks what is adsorbed. Each fragment is alone in its cell on a clean face, where a film that grows is crowded and rough. Energies are electronic, with no zero-point energy unless they say so. The slab is Ir72, with its lowest 36 atoms held, in a cell of 1.09 nm² by 25 Å, with a dipole correction. Its k-mesh is 2×2 shifted for structures and 3×3 shifted for energies, which are extrapolated from a Gaussian smearing of 0.2 eV. Each energy had a search for lower electronic states. rev-vdW-DF2's also tested for a magnet, and the other methods have spin only where it found one. Free molecules and solids were relaxed in rev-vdW-DF2 too, in cells and meshes of their own, and each method has one cutoff for them and the slab. Atoms count as bonded within 1.22 times the sum of their covalent radii plus 0.1 Å, and hollows of different stacking aren't told apart. Wavenumbers are with the slab held still, so by the reduced mass the stretch of a bond to one of its atoms is too low, by up to about half where that atom is much the lighter.", "search": "The learned potential PET-MAD relaxed 112 starts, which were made by docking it at random sites. It then tried 64 changes to the lowest. Another learned potential relaxed 144 more starts. DFT relaxed 5 of the proposed structures.", "known_errors": ["Against 9 binding energies of H, O and small molecules on Ru, Rh and Ir, derived from measurements, the mean absolute error was 0.33 eV (29% of the mean size) in rev-vdW-DF2, 0.49 (43%) in r²SCAN+rVV10, 0.33 (29%) in optB88-vdW and 0.29 (25%) in RPBE. In rev-vdW-DF2, all of them were too strong. RPBE's error is mostly that of NH₃ and two alkanes, which it binds too weakly or not at all. In rev-vdW-DF2, 7 differences between them of over 0.2 eV (0.61 on average) were 25% off, and 100% had the right sign. So rev-vdW-DF2 missed our pass mark (0.2 eV and 25%, with differences under 50% off and 85% right in sign). Trends between faces are barely tested. No measured case had a halogen, a precursor or a large ligand, or was on Mo or a compound.", "A random 75 early fragments were searched again, about three times as hard and from another seed. In rev-vdW-DF2 that found a state over 0.1 eV lower (3% of a mean formation energy) in 6 of them, by at most 0.8 eV. The larger ones among them had had about 50 to 65 starts on PET-MAD, where later ones have 112."], "first_starts_that_became_something_else_on_PET-MAD": {"SiF2* + H*": 77, "SiF* + F* + H*": 1}, "formation_energy_eV": {"reaction": "2 HF(g) + SiH4(g) → SiHF2* + 2.5 H2(g)", "rev-vdW-DF2": -3.87, "r²SCAN+rVV10": -4.25, "optB88-vdW": -4.0, "RPBE": -3.12, "range": "1.13 eV, 30% of their mean size (0.38 eV without RPBE)", "signs": "agree"}, "in_rev-vdW-DF2": {"bonded": "Si to 1 Ir", "bonds_to_the_slab_Å": {"Si2–Ir(s)": [2.35]}, "own_bonds_Å": {"F1–Si2": 1.61, "Si2–H3": 1.49, "Si2–F4": 1.61}, "bader_charge_e": 0.37, "bader_charges_e": {"F1": -0.86, "Si2": 2.71, "H3": -0.62, "F4": -0.86}, "work_function_eV": {"clean": 5.53, "with_it": 5.79}, "d_band_centre_of_the_bonded_atoms_when_clean_eV": -1.9, "largest_move_of_a_slab_atom_Å": 0.02, "wavenumbers_cm-1": "25 38 49 154 170 290 333 756 764 788 843 2128", "structure_Å": "F1 0.00 0.00 2.19; Si2 -1.60 0.09 2.00; H3 -2.19 -0.59 3.19; F4 -1.93 1.66 2.17; Ir(s) -2.41 -0.88 0.02"}, "run_times": ["a search for a fragment's poses with the learned potential PET-MAD (76 atoms): 438 s on 16 vCPUs (AMD EPYC).", "relaxations with a learned potential, and not DFT (76 atoms): 33 s on one shared H100.", "rev-vdW-DF2 relaxation of a slab, 6 runs (72 to 76 atoms): 37 to 325 s each on 16 vCPUs (AMD EPYC, Intel Xeon).", "rev-vdW-DF2 single point on a slab, with a search for lower electronic states, 3 runs (72 to 76 atoms): 23 to 1,106 s each on 16 vCPUs (AMD EPYC, Intel Xeon).", "r²SCAN+rVV10 single point on a slab, with a search for lower electronic states, 2 runs (72 to 76 atoms): 120 to 219 s each on 16 vCPUs (AMD EPYC).", "optB88-vdW single point on a slab, with a search for lower electronic states, 2 runs (72 to 76 atoms): 48 to 53 s each on 16 vCPUs (AMD EPYC).", "RPBE single point on a slab, with a search for lower electronic states, 2 runs (72 to 76 atoms): 37 to 69 s each on 16 vCPUs (AMD EPYC).", "rev-vdW-DF2 force constants of an adsorbate by finite differences in the DFT code (76 atoms): 490 s on 16 vCPUs (Intel Xeon)."]}